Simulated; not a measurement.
{"formula": "Sr3(BO3)2", "space_group": "R-3c", "property": "surface energy and band edges", "of": {"face": "(0 1 -1 2)", "termination": "O, with Sr at 0.37 Å beneath it as cut"}, "method": {"name": "r²SCAN on a slab, with HSE06 for the band edges that are marked so", "program": "dft", "known_error": "In our tests on ten faces, ionisation energies were on average 0.4 eV off in HSE06 and 0.8 in r²SCAN, and up to 1.1 and 1.7 too low (MgO), and seven faces' affinities 0.3 and 0.4 eV off on average, and up to 0.9 and 1.2; the surface energy is untested."}, "notes": ["The band edges are the crystal's own, and leave out the face's states in the gap.", "The cut breaks 26.4 Sr–O (2.56 to 2.92 Å) bonds per nm², for the two new faces together.", "The slab is bare and stoichiometric. A learned potential (PET-OMat) chose its cut and starting positions, from which r²SCAN relaxed it, with its middle held. A reconstruction may have been missed.", "The remaining notes are on the crystal's structure and ground state.", "The gap in r²SCAN is typically 20 to 30% too narrow, by our tests."], "caution": "Some of these results are doubtful; see the notes after them.", "values": {"surface_energy_J_per_m2": 0.79, "ionisation_energy_eV": 5.25, "electron_affinity_eV": 0.06, "ionisation_energy_hse06_eV": 6.07, "electron_affinity_hse06_eV": -0.22, "gap_at_face_eV": 4.02, "filled_surface_states_above_valence_top_eV": 0.36, "empty_surface_states_below_conduction_bottom_eV": 0.8, "tensile_surface_stress_averaged_over_directions_N_per_m": 0.6, "outer_atoms_move_out_from_slab_middle_A": {"O": -0.1}}, "structure": {"cell": {"a": 9.055, "c": 12.534}, "sites": [["Sr", "18e", 0.3547, 0, 0.25], ["B", "12c", 0, 0, 0.1156], ["O", "36f", 0.01, 0.1581, 0.3857]], "relaxed_in": "r²SCAN", "starting_structure": "a measured one from the Crystallography Open Database", "slab": {"atoms": 110, "thickness_A": 24.5, "surface_cell": {"a": 6.69, "b": 9.05, "gamma": 90.0}}}, "ground_state": {"method": "r²SCAN", "program": "dft", "energy_above_hull_meV_per_atom": 0, "magnetic_order": "none"}, "notes_on_the_results": {"notes": ["The lowest of the face's empty states lies only 0.86 eV under the vacuum level, and so may reach well outside the face."]}, "run_times": {"this_property": ["The learned potential PET-OMat, first guess at the structure, which DFT may not use (22 atoms): 10 s on 4 vCPUs (Intel Xeon).", "The learned potential PET-OMat, screening and relaxations of candidate slabs, 3 runs (at most 128 atoms): from 2.0 min (1 face) to 11 min (12 faces) on 16 vCPUs, summing to 19 min.", "r²SCAN relaxation in a fixed cell, 6 runs (cell with vacuum): from 14 s (66 atoms, 4 k-points, 5 steps) to 1.8 min (132 atoms, 4 k-points, 6 steps) on 16 vCPUs (AMD EPYC), summing to 4.9 min.", "r²SCAN single point, 10 runs: from 11 s (44 atoms, 36 k-points) to 78 s (132 atoms, 9 k-points, cell with vacuum) on 16 vCPUs (AMD EPYC), summing to 5.0 min.", "r²SCAN single point, 2 runs (22 atoms): 7 s (54 k-points) and 15 s (45 k-points) on 4 vCPUs (AMD EPYC).", "r²SCAN single point with band energies, 3 runs (9 k-points, cell with vacuum): from 57 s (110 atoms, bands at 6 k-points) to 2.6 min (132 atoms, bands at 14 k-points) on 16 vCPUs (AMD EPYC), summing to 4.9 min.", "r²SCAN single point with band energies (22 atoms, 3×3×3 k-mesh, bands at 1 k-point): 7 s on 4 vCPUs (AMD EPYC).", "HSE06 single point with band energies (22 atoms, 3×3×3 k-mesh, bands at 1 k-point): 18 s on 16 vCPUs (AMD EPYC).", "HSE06 single point, 2 runs (66 atoms, 4 k-points, cell with vacuum): 8.3 to 23 min each on 16 vCPUs (AMD EPYC).", "HSE06 single point (88 atoms, 4 k-points, cell with vacuum): 36 min on 32 vCPUs (AMD EPYC).", "Together these used 36 vCPU-hours.", "These runs were for 3 cuts of its faces together."]}}